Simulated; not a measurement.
{"formula": "Cr2Rh2N", "space_group": "R-3m", "property": "relaxed structure and formation energy", "method": {"name": "r²SCAN", "program": "dft", "known_error": "On magnetic metals in our tests, it missed measured formation enthalpies by 0.08 eV per atom and volumes by 2% on average. Its competing phases and elements may have used one too. Put on one zero, their energies agreed within 0.13 meV per atom in nine of ten, but about one magnetic run in fifty ended in another state."}, "notes": ["A learned potential took the relaxation's first steps, and DFT finished it. No distortion of lower symmetry was looked for, except any that an order of spins or orbitals brings, so the crystal may be unstable against one.", "The hull is built from a list of measured and predicted phases of these elements, in the same method. Most of those were relaxed by a learned potential and then loosely by DFT, which in a few left the potential's cell as it was.", "In our tests the cohesive energies of 22 transition metals missed by 0.4 eV per atom on average, and a compound carries its elements' errors in proportion.", "The states at the Fermi level are averaged over about 0.1 eV.", "Our list of phases has no other structure of this formula, so none was compared.", "A non-collinear magnetic order, of which none was calculated, may be lower.", "r²SCAN can give a metal moments that are too large, or that the real one lacks, and can choose the wrong order."], "caution": "Some of these results are doubtful; see the notes after them.", "values": {"formation_energy_eV_per_atom": -0.303, "energy_above_hull_meV_per_atom": 134, "cohesive_energy_eV_per_atom": 4.83, "band_gap_eV": 0.0, "states_at_fermi_level_per_eV_per_atom": 0.71, "unenhanced_sommerfeld_coefficient_mJ_per_K2_per_mol_of_atoms": 1.67, "density_g_per_cm3": 9.34, "volume_Å3_per_atom": 11.51, "magnetic_order": "antiferromagnetic", "kind_of_order_is_decided_in_this_method": true, "net_moment_μB_per_formula_unit": 0.0, "dimensions_of_bonding": 3, "is_polar": false, "nearest_neighbours_Å": {"Cr–N": 2.0, "Cr–Rh": 2.59}, "neighbours": {"Cr": "3 N at 2.00 Å, 3 Rh at 2.59 Å and 9 Cr (6 at 2.74 and 3 at 2.92 Å)", "Rh": "3 Cr at 2.59 Å and 9 Rh (6 at 2.74 and 3 at 2.80 Å) [cuboctahedron]", "N": "6 Cr at 2.00 Å [NCr₆ octahedron, angles 86 to 94°]"}, "lowest_mixture_of_other_formulas": [{"formula": "CrN", "space_group": "Fm-3m", "share_of_atoms": 0.4, "formation_energy_eV_per_atom": -0.862, "structure_is_from": "the Materials Project"}, {"formula": "CrRh3", "space_group": "Pm-3m", "share_of_atoms": 0.4, "formation_energy_eV_per_atom": -0.155, "structure_is_from": "the Materials Project"}, {"formula": "CrRh", "space_group": "P4/mmm", "share_of_atoms": 0.2, "formation_energy_eV_per_atom": -0.15, "structure_is_by_analogy": true}], "energy_above_that_mixture_meV_per_atom": 134}, "structure": {"cell": {"a": 2.736, "c": 26.636}, "sites": [["Cr", "6c", 0, 0, 0.3795], ["Rh", "6c", 0, 0, 0.1233], ["N", "3a", 0, 0, 0]], "relaxed_in": "r²SCAN", "before_relaxation": {"source": "a calculated one, made by putting other elements into a structure from the Materials Project or the Crystallography Open Database and relaxing it with the learned potential PET-OMat", "space_group": "R-3m", "cell": {"a": 2.716, "c": 26.303}, "sites": [["Cr", "6c", 0, 0, 0.3787], ["Rh", "6c", 0, 0, 0.1219], ["N", "3a", 0, 0, 0]]}}, "notes_on_the_results": {"notes": ["Through its 3 N, Cr shares edges with 3 Cr, and corners with 9 Cr (Cr–N–Cr 86 to 180°). That count leaves out Rh.", "The formation energy is relative to antiferromagnetic bcc Cr, fcc Rh and N₂ molecules.", "In its magnetic order, a distortion strains the crystal by up to 0.6% and shifts atoms by up to 0.05 Å, which is averaged out in the structure that is given."]}, "run_times": {"relaxation_and_ground_state": ["r²SCAN single point, 16 runs: from 7 s (5 atoms, 196 k-points, spin-polarised) to 24 s (10 atoms, 512 k-points, spin-polarised, light settings) on 4 vCPUs (AMD EPYC), summing to 4.1 min.", "r²SCAN single point, 22 runs: from 9 s (10 atoms, 512 k-points, spin-polarised, light settings) to 44 s (20 atoms, 600 k-points, spin-polarised) on 16 vCPUs (AMD EPYC), summing to 7.3 min.", "r²SCAN relaxation (5 atoms, 784 k-points, 6 steps): 14 s on 4 vCPUs (AMD EPYC).", "r²SCAN relaxation, 14 runs: from 8 s (5 atoms, 1,682 k-points, 7 steps) to 59 s (20 atoms, 600 k-points, spin-polarised, 3 steps) on 16 vCPUs (AMD EPYC), summing to 6.2 min.", "r²SCAN single point (5 atoms, 784 k-points, spin-polarised, light settings): 19 s on 4 vCPUs (AMD EPYC).", "r²SCAN single point with band energies (20 atoms, 600 k-points, bands at 260 k-points, spin-polarised): 70 s on 16 vCPUs (AMD EPYC).", "Together these used 4.2 vCPU-hours."]}}